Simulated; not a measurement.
{"formula": "Cs2Ag2TiS4", "space_group": "P4_2/mcm", "property": "relaxed structure and ground state", "method": {"name": "PBE0", "program": "dft", "in_general": "The crystal is relaxed with density functional theory in a plane-wave PAW code, using PBE0, a hybrid functional with a quarter of exact exchange, with spin. DFT starts from a learned potential's guess (PET-MAD or PET-OMat) where that lies near the starting structure, and from the starting structure too where the guess goes far. A few collinear magnetic orders are tried wherever a moment survives, and the relaxation keeps the starting symmetry unless such an order lowers it. All this is at 0 K, for perfectly ordered crystals, without zero-point energy, spin–orbit coupling, a Hubbard U or long-range dispersion forces. Here r²SCAN relaxes each crystal first and searches its magnetic orders. PBE0 then relaxes it again on a coarser k-mesh, and its energy is corrected to the usual mesh by the change that r²SCAN shows between the two. In HSE06, where we tested it, that leaves an error of about 2 meV per atom in an insulator, and up to 20 in a metal. Where both functionals give a crystal no moments and a gap of over 0.15 eV, and r²SCAN shows that the coarser mesh displaces its structure, that is corrected in the same way.", "caveats": ["PBE0 is meant for wide gaps. In our tests, those that it put under 5 eV were 0.5 eV too wide on average, though ZnO's and AgCl's were a little too narrow."]}, "values": {"volume_Å3_per_atom": 28.58, "density_g_per_cm3": 4.25, "band_gap_eV": 3.16, "least_direct_gap_eV": 3.7, "magnetic_order": "none"}, "structure": {"cell": {"a": 6.095, "c": 13.851}, "sites": [["Cs", "4i", 0.2669, 0.2669, 0], ["Ag", "4e", 0, 0.5, 0.25], ["Ti", "2b", 0, 0, 0.25], ["S", "8o", 0.2112, 0.2112, 0.3491]], "relaxed_in": "PBE0", "starting_structure": "a measured one from the Crystallography Open Database", "before_relaxation": {"space_group": "P4_2/mcm", "cell": {"a": 6.024, "c": 13.566}, "sites": [["Cs", "4i", 0.2714, 0.2714, 0], ["Ag", "4e", 0, 0.5, 0.25], ["Ti", "2b", 0, 0, 0.25], ["S", "8o", 0.2148, 0.2148, 0.3519]]}}, "measured": ["Measured at 153 K: a = 6.024 Å and c = 13.566 Å (Huang and Ibers, Inorganic Chemistry, 2001; COD 4319682). The relaxed volume is 4.5% larger. In the measured cell, the relaxed fractional coordinates put every atom within 0.05 Å of its measured place."], "notes_on_the_results": {"notes": ["Relaxed Cs₂Ag₂TiS₄: space group P4_2/mcm, 18 atoms in the primitive cell, 28.58 Å³ per atom, 4.25 g/cm³", "Neighbours: Cs has 8 S (4 at 3.60 and 4 at 3.82 Å) [CsS₈ cube]. Ag has 4 S at 2.58 Å and 2 Ti at 3.05 Å [AgS₄ tetrahedron, angles 94 to 120°]. Ti has 4 S at 2.28 Å and 4 Ag at 3.05 Å [TiS₄ tetrahedron]. S has 1 Ti at 2.28 Å, 2 Ag at 2.58 Å and 4 Cs (2 at 3.60 and 2 at 3.82 Å).", "Formation energy: −1.159 eV per atom, from bcc Cs (space group Im-3m), fcc Ag (space group Fm-3m), ω-Ti (space group P6/mmm; PBE0 puts this form 12 meV per atom lower than hcp Ti) and orthorhombic S₈ (space group Fddd).", "Magnetism: no moments.", "r²SCAN had relaxed the crystal to 28.13 Å³ per atom.", "Band gap (PBE0): 3.16 eV, indirect, from M to Γ. The least direct gap is 3.70 eV, at M. On this structure r²SCAN's gap is 1.84 eV, and its least direct gap is 2.15 eV. PBE0 is meant for wide gaps. In our tests, those that it put under 5 eV were 0.5 eV too wide on average, though ZnO's and AgCl's were a little too narrow."]}, "run_times": {"this_calculation": ["r²SCAN single point, 4 runs (18 atoms): from 6 s (18 k-points) to 14 s (18 k-points, spin-polarised) on 4 vCPUs (AMD EPYC), summing to 42 s.", "r²SCAN relaxation (18 atoms, 18 k-points, 4 steps): 10 s on 4 vCPUs (AMD EPYC).", "PBE0 relaxation (18 atoms, 18 k-points, 4 steps): 2.6 min on 16 vCPUs (Intel Xeon).", "r²SCAN single point with band energies (18 atoms, 16 k-points, bands at 30 k-points): 10 s on 16 vCPUs (Intel Xeon).", "r²SCAN single point with band energies (18 atoms, 16 k-points, bands at 11 k-points): 7 s on 4 vCPUs (AMD EPYC).", "PBE0 single point with band energies (18 atoms, 16 k-points, bands at 1 k-point): 33 s on 16 vCPUs (Intel Xeon).", "Together these used 57 vCPU-minutes."]}}